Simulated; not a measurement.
{"formula": "AlVO4", "space_group": "Pnc2", "property": "spin–orbit splittings at the band edges", "method": {"name": "r²SCAN with spin–orbit coupling", "program": "dft", "known_error": "In our tests on 11 semiconductors with no atom heavier than tellurium, r²SCAN's split-off energies were typically 5% under the measured ones (in Carrier and Wei, arXiv:cond-mat/0403409), while its gaps are usually too narrow, and its spin splittings have had only one test against measurement (Sakano et al., arXiv:1205.3005)."}, "notes": ["The bands, and so the gap, were made self-consistent with spin–orbit coupling, with no atom moved.", "Coordinates of k are in the reciprocal axes of the conventional cell.", "The remaining notes are on the crystal's structure and ground state.", "In our tests on thirteen oxides of pentavalent V, the gap in r²SCAN was from 13% narrower than the measured one to 30% wider, and more often wider."], "caution": "The crystal's structure or ground state is in some doubt; see the notes after the results.", "structure": {"cell": {"a": 4.669, "b": 4.343, "c": 5.448}, "sites": [["Al", "2a", 0, 0, 0], ["V", "2b", 0.5, 0, 0.3435], ["O", "4c", 0.178, 0.2236, 0.2689], ["O", "4c", 0.3316, 0.7368, 0.5299]], "relaxed_in": "r²SCAN", "starting_structure": "a guess, made by putting other elements into a known structure and scaling its cell"}, "values": {"r²SCAN_gap_without_the_coupling_eV": 2.13, "r²SCAN_gap_with_the_coupling_eV": 2.12, "valence_top_at": "Γ", "conduction_bottom_at": "near k = (0.21, 0.5, 0.5)", "valence_spin_splitting_meV": 0, "valence_spin_splitting_coefficient_α_eV_Å": "under 0.05", "conduction_spin_splitting_meV": 23}, "ground_state": {"method": "r²SCAN", "program": "dft", "energy_above_hull_meV_per_atom": 60, "magnetic_order": "none"}, "notes_on_the_results": {"notes": ["Without the coupling, neither edge is a threefold level that lies clear of the other bands, so no split-off energy is given.", "Spins at the valence edge: the band's two branches lie within 1 meV of each other. Near Γ they have no splitting that is linear in k, or one with a coefficient under 0.05 eV Å. The fit gives about 0.016, which is too small to be resolved here.", "Spins at the conduction edge: the band's two branches lie 23 meV apart, with their spins along [0 1 0]. The edge is a valley away from the k-points at which time reversal makes them meet, so it has no linear coefficient.", "The remaining notes are on the crystal's structure and ground state.", "The crystal lies 60 meV per atom above another structure of this formula, one from the Materials Project in space group P-1."]}, "run_times": {"this_property": ["r²SCAN+SOC single point with band energies (12 atoms, 96 k-points, with a search for the band edges over many further k-points): 15 s on 16 vCPUs (AMD EPYC)."]}}